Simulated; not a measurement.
{"material": "amorphous As₇Se₆₅Te₂₈", "family": "infrared chalcogenide glasses", "design": {"base": "Se", "second": "As", "second_percent": 7, "third": "Te", "third_percent": 28, "fourth": null, "fourth_percent": 0}, "nominal_atomic_percent": {"As": 7.0, "Se": 65.0, "Te": 28.0}, "method": "One cell of this glass, which learned potentials quenched from the melt and DFT then relaxed. One cell's values scatter about the glass's. The melts were cooled under a load, which was chosen to bring six trial glasses near their measured densities. So fast a quench leaves more disorder than a real glass has, and the composition may really crystallise or unmix. VASP then calculated the cells in r²SCAN+rVV10 at one k-point, without spin. A cell counts as relaxed if no force is over 0.15 eV/Å. A learned potential proposes how the ions follow a strain or a field, and directions in which it slides are pinned. That can leave one cell's modulus a fifth too high. The moduli are Voigt's averages, an upper bound. Neighbours are counted within 0.4 Å of the sum of their covalent radii but not across four-membered rings, and their means are over the atoms. The mean bond length averages each kind of bond's median. The formation energy is from the elements' crystals and molecules, whose runs had their own cutoff and k-meshes, with no correction. The electrons' responses are plain r²SCAN's. The spectrum is of independent electrons on a finer mesh, with the empty bands raised by HSE06's shift. Tauc's line is fitted where α is 100,000 to 400,000 per cm. The index is at 1550 nm, from that spectrum alone. The index leaves out the defects' absorption, below the Tauc gap or under 0.25 eV in r²SCAN. A nearly gapless cell's index can be a fifth from the others'.", "check_against_measurements": {"summary": "Against measurements on chalcogenide films and glasses, this method's mean error, and its root-mean-square error in a change, were: density 3% low and 4% (32 cases, and 1 with no value); Young's modulus 14% low and 20% (32 cases); index 7% high and 11% (18 cases); dielectric constant κ 4% high and 24% (8 cases, and 2 with no value); Tauc gap 22% low and 29% (27 cases). Over amorphous materials of all sorts, they were 1% high and 2% for 50 bond lengths, and 1% high and 13% for 53 coordination numbers. Between like materials the Tauc gap did no better than predicting no change. There were too few cases to judge dielectric constant κ. No formation energy or thermal conductivity was compared.", "properties": {"density": {"bar": "met", "least_change_taken_as_resolved": "10%"}, "Young's modulus": {"bar": "missed, with an error in a change of 20%, against a bar of 13% and 44% for predicting no change", "least_change_taken_as_resolved": "22%"}, "refractive index": {"bar": "missed, with an error in a change of 11%, against a bar of 3.5% and 22% for predicting no change", "least_change_taken_as_resolved": "13%"}, "mean bond length": {"bar": "missed, with an error in a change of 2.7% among films, against a bar of 2% and 22% for predicting no change", "least_change_taken_as_resolved": "4%"}, "mean coordination number": {"bar": "missed, with an error in a change of 13% (15% among films), against a bar of 10% and 69% for predicting no change", "least_change_taken_as_resolved": "17%"}}, "failed": {"Tauc gap, between like materials": "an error in a change of 29%, against a bar of 9% and 24% for predicting no change"}}, "atoms_in_the_cell": {"As": 8, "Se": 66, "Te": 28}, "density_g_per_cm3": 4.775, "youngs_modulus_gpa": 16.01, "mean_coordination": 2.196, "mean_bond_length_angstrom": 2.52, "formation_energy_ev_per_atom": 0.069, "bulk_modulus_gpa": 13.477, "shear_modulus_gpa": 6.148, "failures": [], "structure_from_the_learned_potential": {"cubic_cell_side_angstrom": 14.764, "positions_angstrom": {"As": [[1.9, 2.2, 3.1], [3.048, 7.735, 14.673], [12.99, 12.74, 13.727], [6.821, 11.307, 6.447], [4.196, 9.904, 12.305], [0.445, 14.741, 0.147], [8.452, 6.367, 7.87], [4.928, 2.489, 13.265]], "Se": [[11.172, 7.932, 3.117], [3.301, 11.514, 10.71], [14.046, 12.874, 1.122], [7.384, 7.586, 2.706], [1.471, 9.417, 7.808], [2.797, 12.901, 2.127], [6.75, 8.885, 6.693], [2.168, 3.248, 6.94], [3.368, 8.052, 10.983], [10.629, 12.418, 14.243], [12.831, 5.434, 5.707], [9.876, 8.146, 8.68], [12.762, 4.281, 11.494], [3.134, 6.396, 12.664], [4.669, 1.663, 0.75], [10.6, 1.962, 11.517], [13.028, 9.846, 13.515], [2.531, 2.847, 13.184], [6.772, 3.94, 2.911], [1.853, 10.086, 4.604], [11.255, 8.408, 6.796], [3.641, 12.668, 6.734], [1.944, 4.109, 4.672], [11.742, 14.579, 9.135], [2.234, 1.805, 9.585], [5.079, 0.34, 12.183], [8.016, 10.767, 0.553], [7.969, 5.543, 1.704], [0.03, 6.98, 0.491], [8.465, 12.095, 7.983], [0.699, 6.176, 9.399], [5.462, 12.157, 9.911], [11.259, 14.186, 3.462], [4.493, 1.159, 5.216], [9.053, 0.294, 11.992], [1.632, 13.672, 13.081], [8.869, 8.717, 14.645], [13.352, 0.363, 13.359], [6.814, 3.214, 8.289], [0.293, 7.404, 7.451], [8.994, 2.118, 5.028], [9.489, 9.023, 12.351], [6.743, 6.752, 9.645], [1.471, 13.487, 6.1], [6.031, 0.272, 3.707], [0.009, 12.433, 7.649], [9.499, 14.474, 14.241], [14.456, 1.259, 3.514], [4.685, 3.798, 1.836], [3.845, 6.792, 4.486], [1.202, 3.765, 1.461], [5.232, 5.495, 5.833], [5.438, 8.026, 14.543], [13.033, 10.877, 4.785], [9.971, 4.844, 8.865], [2.273, 10.63, 2.343], [0.691, 13.314, 9.677], [9.127, 2.723, 8.102], [6.433, 3.067, 10.596], [11.764, 4.805, 2.031], [7.856, 11.558, 4.289], [12.772, 3.279, 8.81], [3.805, 9.014, 7.663], [7.986, 2.723, 14.361], [2.29, 9.857, 13.811], [2.189, 3.646, 11.001]], "Te": [[14.545, 9.875, 11.421], [12.114, 2.691, 0.648], [12.263, 3.015, 6.318], [5.581, 12.469, 3.295], [6.994, 12.268, 11.961], [10.995, 11.14, 6.434], [11.24, 14.242, 6.119], [9.423, 1.086, 2.751], [0.115, 7.328, 2.976], [14.069, 3.579, 13.603], [14.362, 0.973, 9.414], [14.531, 1.183, 6.151], [3.871, 5.007, 7.921], [14.075, 4.639, 3.446], [9.865, 3.782, 13.257], [11.363, 12.557, 10.584], [4.902, 14.75, 7.46], [7.284, 5.289, 11.629], [7.423, 9.651, 11.046], [9.109, 7.954, 4.647], [12.437, 7.471, 14.351], [8.509, 14.597, 6.502], [12.673, 10.427, 9.387], [11.759, 10.363, 2.655], [4.376, 9.295, 5.163], [13.776, 6.766, 11.266], [4.004, 13.554, 13.978], [5.464, 10.336, 1.023]]}}, "structure_relaxed_by_dft": {"cubic_cell_side_angstrom": 14.833, "positions_angstrom": {"As": [[2.002, 2.038, 2.986], [3.041, 7.547, 14.748], [12.924, 12.774, 13.721], [6.734, 11.167, 6.052], [4.062, 9.908, 12.295], [0.222, 0.031, 14.826], [8.476, 6.536, 8.022], [4.999, 2.535, 13.388]], "Se": [[11.798, 7.859, 3.647], [3.082, 11.673, 10.969], [13.872, 13.074, 1.094], [8.124, 7.973, 2.568], [1.506, 9.331, 8.034], [2.661, 12.449, 2.234], [6.747, 8.782, 6.41], [2.144, 3.158, 6.881], [3.068, 8.143, 11.026], [10.543, 12.441, 14.13], [13.26, 5.416, 5.509], [9.812, 8.435, 8.79], [12.963, 4.211, 11.517], [3.772, 6.556, 12.604], [5.058, 2.116, 0.928], [10.576, 1.802, 11.662], [12.792, 9.86, 13.647], [2.586, 2.618, 13.226], [7.003, 4.473, 2.988], [1.596, 9.792, 4.805], [11.385, 8.458, 7.034], [3.682, 12.855, 6.226], [2.05, 3.942, 4.522], [11.917, 14.754, 8.909], [2.337, 1.987, 9.502], [5.317, 0.199, 12.923], [8.011, 10.775, 0.35], [8.39, 5.825, 1.67], [14.692, 6.897, 0.172], [8.197, 11.95, 7.814], [0.671, 6.116, 9.601], [5.127, 12.147, 9.804], [10.26, 14.259, 3.383], [5.067, 1.574, 5.452], [8.893, 0.48, 12.44], [1.549, 13.628, 13.199], [8.763, 8.731, 14.369], [13.211, 0.326, 13.244], [7.194, 3.299, 8.485], [0.379, 7.296, 7.616], [8.874, 2.361, 5.538], [9.363, 9.122, 12.082], [6.738, 6.707, 9.796], [1.37, 13.37, 5.897], [5.994, 0.418, 3.699], [0.155, 12.4, 7.709], [9.587, 14.524, 14.584], [14.566, 1.193, 3.345], [4.877, 4.224, 1.974], [3.77, 6.72, 4.574], [1.546, 3.662, 1.316], [5.217, 5.443, 5.9], [5.253, 7.922, 0.998], [13.167, 11.209, 4.978], [10.229, 5.274, 8.986], [2.186, 10.142, 2.513], [0.839, 13.512, 9.616], [9.542, 3.027, 8.436], [6.648, 3.06, 10.758], [11.927, 4.873, 1.855], [7.947, 11.472, 3.998], [12.834, 3.37, 8.647], [3.822, 8.946, 7.822], [8.145, 3.264, 14.348], [2.306, 9.687, 14.041], [2.278, 3.661, 11.148]], "Te": [[14.377, 9.947, 11.605], [12.282, 2.768, 0.427], [12.478, 3.072, 6.171], [5.615, 12.185, 2.954], [6.862, 12.338, 11.646], [11.033, 11.24, 6.467], [10.965, 14.25, 6.034], [8.619, 1.347, 3.28], [0.239, 7.318, 2.65], [14.368, 3.502, 13.539], [14.526, 1.078, 9.268], [14.646, 1.102, 5.989], [3.904, 4.812, 7.961], [14.342, 4.594, 3.202], [10.166, 3.958, 13.21], [11.407, 12.862, 10.478], [4.809, 14.756, 7.451], [7.464, 5.297, 11.799], [7.178, 9.624, 10.915], [9.472, 8.016, 4.794], [12.25, 7.462, 14.521], [8.336, 14.421, 6.948], [12.66, 10.568, 9.5], [12.219, 10.222, 2.835], [4.173, 9.21, 5.261], [13.69, 6.764, 11.342], [3.721, 13.68, 14.544], [5.406, 10.449, 0.686]]}}, "run_times": ["melt and quench on a learned NEP in LAMMPS, and an anneal on PET-MAD-S 1.6, 6 runs (98 to 102 atoms): 1,191 to 1,711 s each on 4 vCPUs (AMD EPYC).", "r²SCAN+rVV10 relaxation in VASP, 6 runs (98 to 102 atoms): 866 to 2,224 s each on 16 vCPUs (AMD EPYC, Intel Xeon).", "r²SCAN response to a field in VASP, with no result, 3 runs: 116 to 136 s each on 16 vCPUs (AMD EPYC).", "r²SCAN+rVV10 elastic constants in VASP, 6 runs (98 to 102 atoms): 891 to 1,482 s each on 16 vCPUs (AMD EPYC, Intel Xeon).", "HSE06 levels in VASP, 4 runs (98 to 102 atoms): 212 to 336 s each on 16 vCPUs (AMD EPYC, Intel Xeon).", "r²SCAN optical spectrum in VASP, 4 runs (98 to 102 atoms): 671 to 856 s each on 16 vCPUs (AMD EPYC, Intel Xeon).", "r²SCAN response to a field in VASP (102 atoms): 3,806 s on 16 vCPUs (AMD EPYC).", "r²SCAN+rVV10 force constants in VASP (102 atoms): 729 s on 16 vCPUs (AMD EPYC)."]}